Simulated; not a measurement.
{"formula": "FrAm2F8", "space_group": "C2/m", "property": "relaxed structure and formation energy", "method": {"name": "r²SCAN", "program": "dft", "known_error": "On compounds of Pa to Cm in our tests, with or without rVV10, it missed over 50 measured formation enthalpies by 0.07 to 0.08 eV per atom and 147 volumes by 2.2% on average."}, "notes": ["DFT took every step of the relaxation. No distortion of lower symmetry was looked for, except any that an order of spins or orbitals brings, so the crystal may be unstable against one.", "The values with spin–orbit coupling rest on a further run, with no atom moved and the spins started along c. All the others leave it out. With Pa to Cm we haven't tested the coupling's effect on the formation energy against measurement, and it can differ much between functionals and between programs.", "The hull is built from a list of measured and predicted phases of these elements, in the same method. Most of those were relaxed by a learned potential and then loosely by DFT, which in a few left the potential's cell as it was.", "The density takes Am's mass number as 243.", "The states at the Fermi level are averaged over about 0.1 eV.", "A label such as F1 counts that element's sites, in the structure's order.", "Our list of phases has no other structure of this formula, so none was compared.", "Nearly all the compounds of Am and Fr from which the hull is built are copies of like elements' compounds, so a missing competing phase is likelier than usual.", "A partly filled 5f shell has several states in r²SCAN, and a calculation can end in one that is up to 0.1 eV per atom above the lowest, with another gap and another ranking of the magnetic orders. In our tests against measurement, r²SCAN bound trivalent americium too weakly, by about 0.8 eV for each Am atom, and tetravalent by 0.4. So it can make americium divalent where it really isn't.", "The moments on americium are the spins alone, without the orbital moment. In trivalent americium, the usual kind, the orbital moment cancels the spin, so americium may really have no moment.", "Francium and americium have no stable isotopes, so this crystal is radioactive.", "r²SCAN can give a metal moments that are too large, or that the real one lacks, and can choose the wrong order."], "caution": "Some of these results are doubtful; see the notes after them.", "values": {"formation_energy_eV_per_atom": -3.672, "energy_above_hull_meV_per_atom": 0, "band_gap_eV": 0.0, "states_at_fermi_level_per_eV_per_atom": 0.9, "unenhanced_sommerfeld_coefficient_mJ_per_K2_per_mol_of_atoms": 2.12, "density_g_per_cm3": 7.82, "volume_Å3_per_atom": 16.63, "magnetic_order": "ferromagnetic", "kind_of_order_is_decided_in_this_method": false, "net_moment_μB_per_formula_unit": 11.0, "formation_energy_with_spin_orbit_eV_per_atom": -3.727, "band_gap_with_spin_orbit_eV": 0.0, "states_at_fermi_level_with_spin_orbit_per_eV_per_atom": 0.93, "dimensions_of_bonding": 3, "is_polar": false, "nearest_neighbours_Å": {"Am–F": 2.25, "Fr–F": 3.04}, "neighbours": {"Fr": "12 F at 3.04 to 3.27 Å [distorted FrF₁₂ cuboctahedron]", "Am": "8 F (2 at 2.25, 4 at 2.31 and 2 at 2.43 Å)", "F1": "2 Am at 2.31 Å (155° apart) and 1 Fr at 3.27 Å", "F2": "2 Am at 2.31 Å (116° apart) and 1 Fr at 3.04 Å", "F3": "2 Am at 2.25 and 2.43 Å (117° apart) and 2 Fr at 3.07 and 3.25 Å"}, "shortest_distances_of_other_pairs_Å": {"Am–Am": 3.91}, "lowest_mixture_of_other_formulas": [{"formula": "FrAmF5", "space_group": "P2_1/c", "share_of_atoms": 0.636, "formation_energy_eV_per_atom": -3.442, "structure_is_by_analogy": true}, {"formula": "AmF3", "space_group": "P6_3cm", "share_of_atoms": 0.364, "formation_energy_eV_per_atom": -4.032, "structure_is_by_analogy": true}], "energy_above_that_mixture_meV_per_atom": -15}, "structure": {"cell": {"a": 7.097, "b": 11.467, "c": 4.511, "beta": 95.03}, "sites": [["Fr", "2a", 0, 0, 0], ["Am", "4h", 0, 0.3294, 0.5], ["F", "4g", 0, 0.2853, 0], ["F", "4i", 0.4113, 0, 0.2542], ["F", "8j", 0.1899, 0.1528, 0.5547]], "relaxed_in": "r²SCAN", "before_relaxation": {"source": "a guess, made by putting other elements into another crystal's structure, with its cell estimated from like compounds, by learned potentials and a fit to DFT's volumes", "space_group": "C2/m", "cell": {"a": 7.141, "b": 11.355, "c": 4.499, "beta": 95.64}, "sites": [["Fr", "2a", 0, 0, 0], ["Am", "4h", 0, 0.3267, 0.5], ["F", "4g", 0, 0.2837, 0], ["F", "4i", 0.4007, 0, 0.2583], ["F", "8j", 0.1869, 0.1528, 0.5698]]}}, "notes_on_the_results": {"notes": ["Through its 8 F, Am shares edges with 3 Am, and corners with 2 Am. That count leaves out Fr.", "The formation energy is relative to bcc Fr (a calculated form, as the solid has never been made), distorted double hcp Am (antiferromagnetic in r²SCAN, unlike the real metal) and F₂ molecules.", "The relaxed crystal is itself among the listed phases, one built by analogy with a form of CsPu₂F₈.", "The magnetic order is undecided, since the lowest states are too close to rank with confidence.", "Its Fermi level lies less than 0.1 eV above a gap of about 0.4 eV, with 1 electron between them for every 11 atoms, and less than 0.1 eV below a gap of about 0.5 eV, with 1 hole between them for every 11 atoms. r²SCAN puts the filled 5f levels of americium too high and the empty ones too low, which can close a gap, and then makes its magnetic order unreliable. Such salts are usually insulators, so the real crystal may well have a gap."]}, "run_times": {"relaxation_and_ground_state": ["r²SCAN single point, 5 runs (11 atoms, spin-polarised): from 61 s (120 k-points, light settings) to 4.1 min (60 k-points) on 4 vCPUs (Intel Xeon), summing to 9.3 min.", "r²SCAN single point, 12 runs (spin-polarised): from 12 s (22 atoms, 4×4×4 k-mesh, light settings) to 83 s (22 atoms, 240 k-points) on 16 vCPUs, summing to 6.4 min.", "r²SCAN relaxation (11 atoms, 224 k-points, spin-polarised, 8 steps): 3.9 min on 16 vCPUs (Intel Xeon).", "r²SCAN single point with band energies, 2 runs (11 atoms, 480 k-points, spin-polarised): 77 s (bands at 28 k-points) and 2.3 min (bands at 356 k-points) on 16 vCPUs (Intel Xeon).", "r²SCAN single point with density of states (11 atoms, 128 k-points, 1,024-point k-mesh for the density of states, spin-polarised): 53 s on 16 vCPUs (Intel Xeon).", "r²SCAN+SOC single point with density of states (11 atoms, 128 k-points, 1,024-point k-mesh for the density of states): 5.8 min on 16 vCPUs (Intel Xeon).", "Together these used 6.1 vCPU-hours."]}}